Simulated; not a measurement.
{"series": "A free film of monoclinic (P2₁/c) ZrO2 with (010) faces, at its crystal's own lattice, bare", "what_changes": "the thickness", "about": "These values are gathered from the members' own records, and the series may have further members that aren't given here. A pair of members is compared in the methods that have both. The methods disagree on it if two put it in opposite orders, each by more than any stated margin, and it's otherwise too close to tell if one is within that margin. Signs are counted likewise. A percentage is null where the mean size is within the margin. Agreement between methods doesn't show that they're right.", "quantities": [{"quantity": "the mean surface energy of its two faces, in J/m²", "methods_and_checks": ["Single points, in VASP unless another code is named, on r²SCAN+rVV10 structures that the learned potential PET-MAD searched, at 0 K with static nuclei. One-shot HSE06 is HSE06's energy and levels on r²SCAN+rVV10's orbitals, without self-consistency. r²SCAN+rVV10's bare surface energies, as means over Wulff shapes, against 17 measured on oxides, nearly all by calorimetry on powders: 28% off on average (our mark is 25%), and 7 are too large in size; the changes between them are 79% off (mark 50%), and 37 of 49 go the right way. This missed our marks. The measurements disagree too: monoclinic ZrO2 has 3.45 J/m² by its heat of solution (Radha et al., 2009), and 1.93 by that of adsorbing water (Drazin and Castro, 2015). r²SCAN+rVV10's shifts of the outer atoms, against 18 from diffraction on TiO2, Al2O3, MgO and ZnO: 64% off on average (our mark is 40%), and 12 are too large in size; 16 of 18 have the right sign. This missed our marks. A search with twice the effort, from another seed, found a lower form, by over 0.02 J/m², in 0 of 40 bare films that keep their phase. The largest gain was 0.00 J/m², or 0% of their mean surface energy. The records give the forms so found, but a film with no such start may have missed as much."], "members": [{"member": "2 layers", "note": "A film that we count as having left this phase is 1.24 J/m² lower in r²SCAN+rVV10. Any faces with which it leaves its phase are passed over, so its faces needn't be those that it has at other thicknesses.", "r²SCAN+rVV10": 2.314, "r²SCAN": 2.096, "PBEsol": 1.983, "LDA": 2.249, "one-shot HSE06": 1.977, "HSE06": 1.975}, {"member": "3 layers", "note": "A film that we count as having left this phase is 0.42 J/m² lower in r²SCAN+rVV10. Any faces with which it leaves its phase are passed over, so its faces needn't be those that it has at other thicknesses.", "r²SCAN+rVV10": 2.279, "r²SCAN": 2.047, "PBEsol": 1.921, "LDA": 2.191, "one-shot HSE06": 1.927, "HSE06": 1.924}, {"member": "4 layers", "note": "It has left its phase, as it was cut. The levels' k-mesh misses the film's lowest empty level, so its electron affinity and gap aren't given."}, {"member": "5 layers", "note": "It narrowly fails our marks itself, but is counted as keeping its phase, since it has a thicker film's faces.", "r²SCAN+rVV10": 1.611, "r²SCAN": 1.402, "PBEsol": 1.341, "LDA": 1.583, "one-shot HSE06": 1.312, "HSE06": 1.313}, {"member": "6 layers", "r²SCAN+rVV10": 1.602, "r²SCAN": 1.388, "PBEsol": 1.331, "LDA": 1.58, "one-shot HSE06": 1.295, "HSE06": 1.296}, {"member": "7 layers", "r²SCAN+rVV10": 1.631, "r²SCAN": 1.419, "PBEsol": 1.358, "LDA": 1.602, "one-shot HSE06": 1.329, "HSE06": 1.329}, {"member": "8 layers", "r²SCAN+rVV10": 1.622, "r²SCAN": 1.408, "PBEsol": 1.35, "LDA": 1.598, "one-shot HSE06": 1.318, "HSE06": 1.319}, {"member": "12 layers", "r²SCAN+rVV10": 1.624, "r²SCAN": 1.41, "PBEsol": 1.35, "LDA": 1.597, "one-shot HSE06": 1.32}], "agreement": {"margin": 0.02, "all methods": {"on_each_member's_sign": {"agree": 7, "disagree": 0}, "on_each_pair's_order": {"agree": 12, "disagree": 0, "too_close_to_tell": 9}}, "r²SCAN against r²SCAN+rVV10": {"on_each_member's_sign": {"agree": 7, "disagree": 0}, "on_each_pair's_order": {"agree": 13, "disagree": 0, "too_close_to_tell": 8}, "mean_difference": -0.216, "mean_absolute_difference_as_percent_of_the_mean_size": 11.9, "mean_absolute_difference_in_changes_between_members_as_percent_of_their_mean_size": 2.3}, "PBEsol against r²SCAN+rVV10": {"on_each_member's_sign": {"agree": 7, "disagree": 0}, "on_each_pair's_order": {"agree": 12, "disagree": 0, "too_close_to_tell": 9}, "mean_difference": -0.293, "mean_absolute_difference_as_percent_of_the_mean_size": 16.2, "mean_absolute_difference_in_changes_between_members_as_percent_of_their_mean_size": 11.1}, "LDA against r²SCAN+rVV10": {"on_each_member's_sign": {"agree": 7, "disagree": 0}, "on_each_pair's_order": {"agree": 12, "disagree": 0, "too_close_to_tell": 9}, "mean_difference": -0.0404, "mean_absolute_difference_as_percent_of_the_mean_size": 2.2, "mean_absolute_difference_in_changes_between_members_as_percent_of_their_mean_size": 8.1}, "one-shot HSE06 against r²SCAN+rVV10": {"on_each_member's_sign": {"agree": 7, "disagree": 0}, "on_each_pair's_order": {"agree": 13, "disagree": 0, "too_close_to_tell": 8}, "mean_difference": -0.315, "mean_absolute_difference_as_percent_of_the_mean_size": 17.4, "mean_absolute_difference_in_changes_between_members_as_percent_of_their_mean_size": 6.7}, "HSE06 against r²SCAN+rVV10": {"on_each_member's_sign": {"agree": 6, "disagree": 0}, "on_each_pair's_order": {"agree": 10, "disagree": 0, "too_close_to_tell": 5}, "mean_difference": -0.317, "mean_absolute_difference_as_percent_of_the_mean_size": 17.2, "mean_absolute_difference_in_changes_between_members_as_percent_of_their_mean_size": 7.2}}}, {"quantity": "the film's energy over the compound's usual crystal, in meV per cation", "methods_and_checks": ["Single points, in VASP unless another code is named, on r²SCAN+rVV10 structures that the learned potential PET-MAD searched, at 0 K with static nuclei. One-shot HSE06 is HSE06's energy and levels on r²SCAN+rVV10's orbitals, without self-consistency. r²SCAN+rVV10's bare surface energies, as means over Wulff shapes, against 17 measured on oxides, nearly all by calorimetry on powders: 28% off on average (our mark is 25%), and 7 are too large in size; the changes between them are 79% off (mark 50%), and 37 of 49 go the right way. This missed our marks. The measurements disagree too: monoclinic ZrO2 has 3.45 J/m² by its heat of solution (Radha et al., 2009), and 1.93 by that of adsorbing water (Drazin and Castro, 2015). r²SCAN+rVV10's shifts of the outer atoms, against 18 from diffraction on TiO2, Al2O3, MgO and ZnO: 64% off on average (our mark is 40%), and 12 are too large in size; 16 of 18 have the right sign. This missed our marks. A search with twice the effort, from another seed, found a lower form, by over 0.02 J/m², in 0 of 40 bare films that keep their phase. The largest gain was 0.00 J/m², or 0% of their mean surface energy. The records give the forms so found, but a film with no such start may have missed as much."], "members": [{"member": "2 layers", "note": "A film that we count as having left this phase is 1.24 J/m² lower in r²SCAN+rVV10. Any faces with which it leaves its phase are passed over, so its faces needn't be those that it has at other thicknesses.", "r²SCAN+rVV10": 1935.6, "r²SCAN": 1753.3, "PBEsol": 1658.5, "LDA": 1880.8, "one-shot HSE06": 1653.7, "HSE06": 1651.9}, {"member": "3 layers", "note": "A film that we count as having left this phase is 0.42 J/m² lower in r²SCAN+rVV10. Any faces with which it leaves its phase are passed over, so its faces needn't be those that it has at other thicknesses.", "r²SCAN+rVV10": 1270.4, "r²SCAN": 1141.2, "PBEsol": 1071.0, "LDA": 1221.3, "one-shot HSE06": 1074.2, "HSE06": 1072.6}, {"member": "4 layers", "note": "It has left its phase, as it was cut. The levels' k-mesh misses the film's lowest empty level, so its electron affinity and gap aren't given.", "r²SCAN+rVV10": 584.3, "r²SCAN": 493.5, "PBEsol": 479.8, "LDA": 591.3, "one-shot HSE06": 456.2, "HSE06": 456.9}, {"member": "5 layers", "note": "It narrowly fails our marks itself, but is counted as keeping its phase, since it has a thicker film's faces.", "r²SCAN+rVV10": 539.0, "r²SCAN": 469.0, "PBEsol": 448.6, "LDA": 529.4, "one-shot HSE06": 438.9, "HSE06": 439.4}, {"member": "6 layers", "r²SCAN+rVV10": 446.6, "r²SCAN": 386.9, "PBEsol": 371.0, "LDA": 440.5, "one-shot HSE06": 361.1, "HSE06": 361.4}, {"member": "7 layers", "r²SCAN+rVV10": 389.7, "r²SCAN": 339.1, "PBEsol": 324.4, "LDA": 382.9, "one-shot HSE06": 317.5, "HSE06": 317.7}, {"member": "8 layers", "r²SCAN+rVV10": 339.2, "r²SCAN": 294.4, "PBEsol": 282.2, "LDA": 334.1, "one-shot HSE06": 275.5, "HSE06": 275.7}, {"member": "12 layers", "r²SCAN+rVV10": 226.4, "r²SCAN": 196.5, "PBEsol": 188.2, "LDA": 222.6, "one-shot HSE06": 184.0}], "agreement": {"margin": 3.0, "all methods": {"on_each_member's_sign": {"agree": 8, "disagree": 0}, "on_each_pair's_order": {"agree": 28, "disagree": 0}}, "r²SCAN against r²SCAN+rVV10": {"on_each_member's_sign": {"agree": 8, "disagree": 0}, "on_each_pair's_order": {"agree": 28, "disagree": 0}, "mean_difference": -82.2, "mean_absolute_difference_as_percent_of_the_mean_size": 11.5, "mean_absolute_difference_in_changes_between_members_as_percent_of_their_mean_size": 9.4}, "PBEsol against r²SCAN+rVV10": {"on_each_member's_sign": {"agree": 8, "disagree": 0}, "on_each_pair's_order": {"agree": 28, "disagree": 0}, "mean_difference": -113.0, "mean_absolute_difference_as_percent_of_the_mean_size": 15.8, "mean_absolute_difference_in_changes_between_members_as_percent_of_their_mean_size": 14.6}, "LDA against r²SCAN+rVV10": {"on_each_member's_sign": {"agree": 8, "disagree": 0}, "on_each_pair's_order": {"agree": 28, "disagree": 0}, "mean_difference": -16.0, "mean_absolute_difference_as_percent_of_the_mean_size": 2.5, "mean_absolute_difference_in_changes_between_members_as_percent_of_their_mean_size": 3.9}, "one-shot HSE06 against r²SCAN+rVV10": {"on_each_member's_sign": {"agree": 8, "disagree": 0}, "on_each_pair's_order": {"agree": 28, "disagree": 0}, "mean_difference": -121.0, "mean_absolute_difference_as_percent_of_the_mean_size": 16.9, "mean_absolute_difference_in_changes_between_members_as_percent_of_their_mean_size": 14.6}, "HSE06 against r²SCAN+rVV10": {"on_each_member's_sign": {"agree": 7, "disagree": 0}, "on_each_pair's_order": {"agree": 21, "disagree": 0}, "mean_difference": -133.0, "mean_absolute_difference_as_percent_of_the_mean_size": 16.9, "mean_absolute_difference_in_changes_between_members_as_percent_of_their_mean_size": 14.3}}}, {"quantity": "the film's gap, in eV", "methods_and_checks": ["Single points, in VASP unless another code is named, on r²SCAN+rVV10 structures that the learned potential PET-MAD searched, at 0 K with static nuclei. One-shot HSE06 is HSE06's energy and levels on r²SCAN+rVV10's orbitals, without self-consistency. The crystals' ionisation energies in HSE06, one-shot or self-consistent, against 9 from photoemission on oxides and GaN: 7% off on average (our mark is 10%), and 3 are too large in size; the changes between them are 71% off (mark 50%), and 24 of 27 go the right way. This missed our marks. A search with twice the effort, from another seed, found a lower form, by over 0.02 J/m², in 0 of 40 bare films that keep their phase. The largest gain was 0.00 J/m², or 0% of their mean surface energy. The records give the forms so found, but a film with no such start may have missed as much. One-shot gaps are wider than self-consistent ones by 10% in TiO2, 32% in CeO2, and within 5% of them in our other compounds that had both."], "members": [{"member": "2 layers", "note": "A film that we count as having left this phase is 1.24 J/m² lower in r²SCAN+rVV10. Any faces with which it leaves its phase are passed over, so its faces needn't be those that it has at other thicknesses.", "r²SCAN+rVV10": 3.63, "one-shot HSE06": 4.77, "HSE06": 4.69}, {"member": "3 layers", "note": "A film that we count as having left this phase is 0.42 J/m² lower in r²SCAN+rVV10. Any faces with which it leaves its phase are passed over, so its faces needn't be those that it has at other thicknesses.", "r²SCAN+rVV10": 4.13, "one-shot HSE06": 5.36, "HSE06": 5.25}, {"member": "4 layers", "note": "It has left its phase, as it was cut. The levels' k-mesh misses the film's lowest empty level, so its electron affinity and gap aren't given."}, {"member": "5 layers", "note": "It narrowly fails our marks itself, but is counted as keeping its phase, since it has a thicker film's faces.", "r²SCAN+rVV10": 3.58, "one-shot HSE06": 4.75, "HSE06": 4.66}, {"member": "6 layers", "r²SCAN+rVV10": 4.01, "one-shot HSE06": 5.22, "HSE06": 5.13}, {"member": "7 layers", "r²SCAN+rVV10": 3.97, "one-shot HSE06": 5.17, "HSE06": 5.08}, {"member": "8 layers", "r²SCAN+rVV10": 3.94, "one-shot HSE06": 5.14, "HSE06": 5.04}, {"member": "12 layers", "r²SCAN+rVV10": 3.91, "one-shot HSE06": 5.1}], "agreement": {"margin": 0.05, "all methods": {"on_each_member's_sign": {"agree": 7, "disagree": 0}, "on_each_pair's_order": {"agree": 17, "disagree": 0, "too_close_to_tell": 4}}, "one-shot HSE06 against r²SCAN+rVV10": {"on_each_member's_sign": {"agree": 7, "disagree": 0}, "on_each_pair's_order": {"agree": 17, "disagree": 0, "too_close_to_tell": 4}, "mean_difference": 1.19, "mean_absolute_difference_as_percent_of_the_mean_size": 30.7, "mean_absolute_difference_in_changes_between_members_as_percent_of_their_mean_size": 14.6}, "HSE06 against r²SCAN+rVV10": {"on_each_member's_sign": {"agree": 6, "disagree": 0}, "on_each_pair's_order": {"agree": 12, "disagree": 0, "too_close_to_tell": 3}, "mean_difference": 1.1, "mean_absolute_difference_as_percent_of_the_mean_size": 28.3, "mean_absolute_difference_in_changes_between_members_as_percent_of_their_mean_size": 11.0}}}, {"quantity": "the crystal's ionisation energy through the film's faces, as their mean, in eV", "methods_and_checks": ["Single points, in VASP unless another code is named, on r²SCAN+rVV10 structures that the learned potential PET-MAD searched, at 0 K with static nuclei. One-shot HSE06 is HSE06's energy and levels on r²SCAN+rVV10's orbitals, without self-consistency. The crystals' ionisation energies in HSE06, one-shot or self-consistent, against 9 from photoemission on oxides and GaN: 7% off on average (our mark is 10%), and 3 are too large in size; the changes between them are 71% off (mark 50%), and 24 of 27 go the right way. This missed our marks. A search with twice the effort, from another seed, found a lower form, by over 0.02 J/m², in 0 of 40 bare films that keep their phase. The largest gain was 0.00 J/m², or 0% of their mean surface energy. The records give the forms so found, but a film with no such start may have missed as much. One-shot gaps are wider than self-consistent ones by 10% in TiO2, 32% in CeO2, and within 5% of them in our other compounds that had both."], "members": [{"member": "2 layers", "note": "A film that we count as having left this phase is 1.24 J/m² lower in r²SCAN+rVV10. Any faces with which it leaves its phase are passed over, so its faces needn't be those that it has at other thicknesses.", "r²SCAN+rVV10": 7.56, "one-shot HSE06": 8.31, "HSE06": 8.32}, {"member": "3 layers", "note": "A film that we count as having left this phase is 0.42 J/m² lower in r²SCAN+rVV10. Any faces with which it leaves its phase are passed over, so its faces needn't be those that it has at other thicknesses.", "r²SCAN+rVV10": 8.16, "one-shot HSE06": 8.89, "HSE06": 8.92}, {"member": "4 layers", "note": "It has left its phase, as it was cut. The levels' k-mesh misses the film's lowest empty level, so its electron affinity and gap aren't given."}, {"member": "5 layers", "note": "It narrowly fails our marks itself, but is counted as keeping its phase, since it has a thicker film's faces.", "r²SCAN+rVV10": 8.07, "one-shot HSE06": 8.8, "HSE06": 8.81}, {"member": "6 layers", "r²SCAN+rVV10": 8.08, "one-shot HSE06": 8.81, "HSE06": 8.83}, {"member": "7 layers", "r²SCAN+rVV10": 8.08, "one-shot HSE06": 8.81, "HSE06": 8.82}, {"member": "8 layers", "r²SCAN+rVV10": 8.08, "one-shot HSE06": 8.81, "HSE06": 8.81}, {"member": "12 layers", "r²SCAN+rVV10": 8.06, "one-shot HSE06": 8.79}], "agreement": {"margin": 0.05, "all methods": {"on_each_member's_sign": {"agree": 7, "disagree": 0}, "on_each_pair's_order": {"agree": 11, "disagree": 0, "too_close_to_tell": 10}}, "one-shot HSE06 against r²SCAN+rVV10": {"on_each_member's_sign": {"agree": 7, "disagree": 0}, "on_each_pair's_order": {"agree": 11, "disagree": 0, "too_close_to_tell": 10}, "mean_difference": 0.733, "mean_absolute_difference_as_percent_of_the_mean_size": 9.1, "mean_absolute_difference_in_changes_between_members_as_percent_of_their_mean_size": 3.2}, "HSE06 against r²SCAN+rVV10": {"on_each_member's_sign": {"agree": 6, "disagree": 0}, "on_each_pair's_order": {"agree": 9, "disagree": 0, "too_close_to_tell": 6}, "mean_difference": 0.747, "mean_absolute_difference_as_percent_of_the_mean_size": 9.3, "mean_absolute_difference_in_changes_between_members_as_percent_of_their_mean_size": 7.3}}}, {"quantity": "the mean surface stress, in N/m", "methods_and_checks": ["Single points, in VASP unless another code is named, on r²SCAN+rVV10 structures that the learned potential PET-MAD searched, at 0 K with static nuclei. One-shot HSE06 is HSE06's energy and levels on r²SCAN+rVV10's orbitals, without self-consistency. It hasn't been checked against measurements. A search with twice the effort, from another seed, found a lower form, by over 0.02 J/m², in 0 of 40 bare films that keep their phase. The largest gain was 0.00 J/m², or 0% of their mean surface energy. The records give the forms so found, but a film with no such start may have missed as much."], "members": [{"member": "2 layers", "note": "A film that we count as having left this phase is 1.24 J/m² lower in r²SCAN+rVV10. Any faces with which it leaves its phase are passed over, so its faces needn't be those that it has at other thicknesses.", "r²SCAN+rVV10": 0.68}, {"member": "3 layers", "note": "A film that we count as having left this phase is 0.42 J/m² lower in r²SCAN+rVV10. Any faces with which it leaves its phase are passed over, so its faces needn't be those that it has at other thicknesses.", "r²SCAN+rVV10": 0.6}, {"member": "4 layers", "note": "It has left its phase, as it was cut. The levels' k-mesh misses the film's lowest empty level, so its electron affinity and gap aren't given."}, {"member": "5 layers", "note": "It narrowly fails our marks itself, but is counted as keeping its phase, since it has a thicker film's faces.", "r²SCAN+rVV10": 2.52}, {"member": "6 layers", "r²SCAN+rVV10": 2.73}, {"member": "7 layers", "r²SCAN+rVV10": 2.73}, {"member": "8 layers", "r²SCAN+rVV10": 2.71}, {"member": "12 layers", "r²SCAN+rVV10": 2.7}]}]}